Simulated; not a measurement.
{"formula": "Ge2BrF4", "space_group": "C2", "property": "band gap", "method": {"name": "HSE06, without phonons or spin–orbit coupling, but for the values that name the coupling", "program": "dft"}, "notes": ["Coordinates of k are in the reciprocal axes of the conventional cell."], "structure": {"cell": {"a": 13.882, "b": 5.362, "c": 6.988, "beta": 100.42}, "sites": [["Ge", "2a", 0, 0, 0], ["Ge", "2b", 0, 0.1599, 0.5], ["Ge", "4c", 0.1731, 0.5201, 0.3559], ["Br", "4c", 0.1337, 0.6867, 0.995], ["F", "4c", 0.0267, 0.9291, 0.33], ["F", "4c", 0.0303, 0.4092, 0.3363], ["F", "4c", 0.1231, 0.1753, 0.6213], ["F", "4c", 0.1942, 0.2241, 0.258]], "relaxed_in": "r²SCAN+rVV10", "starting_structure": "a calculated one from the Alexandria database"}, "values": {"band_gap_eV": 4.46, "gap_type": "indirect", "valence_top_at": "zone-boundary point k = (0.5, 0.5, −0.5)", "conduction_bottom_at": "zone-boundary point k = (1, 0, −0.5)", "least_direct_gap_eV": 4.56, "least_direct_gap_at": "zone-boundary point k = (1, 0, −0.5)", "band_gap_with_spin_orbit_eV": 4.42}, "ground_state": {"method": "r²SCAN+rVV10", "program": "dft", "energy_above_hull_meV_per_atom": 53, "band_gap_eV": 3.76, "magnetic_order": "none"}, "notes_on_the_results": {"notes": ["The gap with spin–orbit coupling is HSE06's, less the 0.04 eV that the coupling takes from the gap in r²SCAN on this structure.", "The remaining notes are on the crystal's structure and ground state.", "The crystal's relaxation began in space group P1 with 14 atoms in the primitive cell, and ended within 0.03 Å of the higher symmetry of space group C2."], "on_the_method": {"known_error": "In our tests on ten ionic halides to which it gave 4 to 6 eV, HSE06 was 1.1 to 2.6 eV narrower than the measured band gap."}}, "run_times": {"this_property": ["HSE06 single point with band energies (14 atoms, 24 k-points, bands at 6 k-points): 57 s on 16 vCPUs (Intel Xeon).", "r²SCAN single point (14 atoms, 45 k-points): 27 s on 4 vCPUs (Intel Xeon).", "r²SCAN single point (14 atoms, 175 k-points): 34 s on 16 vCPUs (Intel Xeon).", "r²SCAN single point with band energies, 2 runs (14 atoms, 45 k-points): 13 s (bands at 156 k-points) and 14 s (bands at 67 k-points) on 16 vCPUs (Intel Xeon).", "r²SCAN single point with band energies (14 atoms, 45 k-points, bands at 30 k-points): 47 s on 4 vCPUs (Intel Xeon).", "r²SCAN+SOC single point with band energies (14 atoms, 45 k-points, with a search for the band edges over many further k-points): 50 s on 16 vCPUs (Intel Xeon).", "Together these used 50 vCPU-minutes.", "Of these, the runs added for a study of the band edges with spin–orbit coupling (methods run: r²SCAN, r²SCAN+SOC) used 35 vCPU-minutes.", "A calculation may also rest on runs that weren't added for it."]}}